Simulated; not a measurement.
{"formula": "TiPd9Zn2", "space_group": "P4/mmm", "property": "electric field gradients and quadrupole couplings", "method": {"name": "r²SCAN", "program": "our DFT code", "known_error": "In our tests on 74 crystals, 83 quadrupole couplings of various elements lay typically 10% from the measured ones, and within 25% four times in five, though small ones can be far off."}, "notes": ["The gradients are for atoms at rest. Vzz is the tensor's principal value of largest size. A coupling is the size of eQVzz/h, for the isotope's tabulated quadrupole moment Q (Stone, IAEA, INDC(NDS)-0833, 2021). A site's number counts its element's sites in the structure's order."], "caution": "Some of these results are doubtful; see the notes after them.", "structure": {"cell": {"a": 3.878, "c": 11.661}, "sites": [["Ti", "1a", 0, 0, 0], ["Pd", "1c", 0.5, 0.5, 0], ["Pd", "2e", 0, 0.5, 0.5], ["Pd", "2h", 0.5, 0.5, 0.3311], ["Pd", "4i", 0, 0.5, 0.1648], ["Zn", "2g", 0, 0, 0.3377]], "relaxed_in": "r²SCAN", "starting_structure": "a calculated one from the Alexandria database"}, "values": {"sites": {"Ti": {"Vzz_1e21_V_per_m2": -0.5, "asymmetry": 0.0, "isotope": "49Ti", "quadrupole_coupling_size_MHz": 2.98, "highest_NQR_line_MHz": 0.639}, "Pd1": {"Vzz_1e21_V_per_m2": -8.96, "asymmetry": 0.0, "isotope": "105Pd", "quadrupole_coupling_size_MHz": 143, "highest_NQR_line_MHz": 42.9}, "Pd2": {"Vzz_1e21_V_per_m2": -1.75, "asymmetry": 0.19, "isotope": "105Pd", "quadrupole_coupling_size_MHz": 28.0, "highest_NQR_line_MHz": 8.33}, "Pd3": {"Vzz_1e21_V_per_m2": -1.48, "asymmetry": 0.0, "isotope": "105Pd", "quadrupole_coupling_size_MHz": 23.7, "highest_NQR_line_MHz": 7.1}, "Pd4": {"Vzz_1e21_V_per_m2": -5.33, "asymmetry": 0.0, "isotope": "105Pd", "quadrupole_coupling_size_MHz": 85.0, "highest_NQR_line_MHz": 25.5}, "Zn": {"Vzz_1e21_V_per_m2": 0.36, "asymmetry": 0.0, "Vzz_axis": "along c", "isotope": "67Zn", "quadrupole_coupling_size_MHz": 1.06, "highest_NQR_line_MHz": 0.318}}}, "ground_state": {"method": "r²SCAN", "program": "our DFT code", "energy_above_hull_meV_per_atom": 38, "magnetic_order": "none"}, "notes_on_the_results": {"notes": ["At Zn, a coarser mesh of k-points changes the gradient by 6%.", "The gradient at Pd1, Pd2, Pd3 and Pd4 is what is left of large parts that cancel. In our repeats of gradients over 0.3 × 10²¹ V/m² that passed our other checks, our DFT code's and VASP's sizes differed by over a quarter at 3 of 36 sites of Pd and 12 of 55 of Pt.", "At Ti, Pd1, Pd2, Pd3 and Pd4, a coarser mesh of k-points may change the gradient by up to a quarter, or by 0.04 × 10²¹ V/m² where it is small."]}, "run_times": {"this_property": ["Our DFT code, r²SCAN single point with electric field gradients (12 atoms, 1,024 k-points): 13 s on 16 vCPUs (AMD EPYC).", "Our DFT code, r²SCAN single point with electric field gradients (12 atoms, 486 k-points): 26 s on 4 vCPUs (AMD EPYC).", "Together these used 5.2 vCPU-minutes."]}}